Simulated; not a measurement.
{"formula": "Zr4O", "space_group": "R-3", "property": "Bader charges", "method": {"name": "r²SCAN, with Bader's analysis of the density", "program": "our DFT code", "known_error": "In our tests on over 100 crystals, our DFT code's and VASP's mean charges of an element differed by 0.01 e in the median, and by about 0.3 e at most, in perchlorates, where our DFT code's match a calculation with all the electrons."}, "notes": ["Sites are numbered by element in the order of the structure's list, and are given only where an element's atoms differ by 0.05 e or more.", "A Bader charge is not an oxidation state: in a salt it's usually smaller, and in an alloy it also counts how the atoms share the space.", "Our own script averages the atoms' charges, and gives any maximum of the density on a bond between two like atoms of a non-metal or metalloid to those atoms.", "Electrons between the atoms, as in an electride, count as an atom's unless the density has a maximum there."], "structure": {"cell": {"a": 5.653, "c": 31.114}, "sites": [["Zr", "18f", 0.0011, 0.3302, 0.2076], ["Zr", "18f", 0.0016, 0.3427, 0.3747], ["O", "3a", 0, 0, 0], ["O", "6c", 0, 0, 0.25]], "relaxed_in": "r²SCAN", "starting_structure": "a calculated one from the Materials Project"}, "values": {"mean_charges_e": {"Zr": 0.37, "O": -1.5}, "charges_of_unlike_sites_e": {"Zr1": 0.26, "Zr2": 0.49}, "mean_basin_volumes_Å3": {"Zr": 21.3, "O": 10.3}}, "ground_state": {"method": "r²SCAN", "program": "our DFT code", "energy_above_hull_meV_per_atom": 0, "magnetic_order": "none"}, "run_times": {"this_property": ["Our DFT code, r²SCAN single point with Bader charges (15 atoms, 392 k-points): 16 s on 16 vCPUs (AMD EPYC)."]}}